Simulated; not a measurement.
{"material": "β-Al₀.₇₅Ga₁.₂₅O₃/β-AlGaO₃ on β-Al₀.₇₅Ga₁.₂₅O₃(001)", "family": "junctions of β-Ga₂O₃'s alloys", "design": {"substrate": "beta-Al0.75Ga1.25O3", "face": "001", "first": "beta-Al0.75Ga1.25O3", "second": "beta-AlGaO3"}, "junction": "β-Al₀.₇₅Ga₁.₂₅O₃/β-AlGaO₃ on β-Al₀.₇₅Ga₁.₂₅O₃(001)", "structure": "β-gallia", "substrate": "β-Al₀.₇₅Ga₁.₂₅O₃", "face": "(001)", "method": {"program": "dft", "version": "0.2.0 for most permittivities and relaxations of superlattices", "settings": "PAW at 520 eV. Each layer is relaxed in r²SCAN as a strained bulk crystal. Its band edges are those of a dielectric-dependent hybrid, which is PBE0 with its share of exact exchange set once to the inverse of the layer's electronic permittivity in r²SCAN. r²SCAN adds the shifts from a finer k-mesh and from spin–orbit coupling. The potentials at the atoms of an r²SCAN superlattice line up the two layers, whose middles are held while the interfaces relax, and the barriers are the mean of its two interfaces'."}, "check_against_measurements": {"summary": "The barrier for electrons was compared with 10 measured junctions of β-(Al,Ga)₂O₃ on β-Ga₂O₃ (Bhuiyan et al., 2020, 2021 and 2023; Wakabayashi et al., 2018), each a valence offset from photoemission plus measured gaps, with up to 52% Al, which was rounded to eighths. Its mean error was 0.07 eV in a value and 0.12 eV in a change between two junctions, but nine of the ten come from one laboratory and are uncertain by 0.15 to 0.2 eV, and four are on (100), which isn't offered here since its calculated value depends by up to 0.2 eV on where the alloy's cell is cut. The barrier for holes, on which the type of alignment rests, failed its check, and the face's effect, alloys with In or more Al, other substrates and the gaps are unchecked.", "properties": {"barrier for electrons": {"bar": "met", "least_change_taken_as_resolved": "0.2 eV"}}, "failed": {"barrier for holes": "an error in a change of 0.133 eV, against a bar of 0.06 and 0.125 for predicting no change"}}, "warnings": "An alloy is one small ordered cell, the interfaces are undoped, and the atoms don't vibrate. Whether a layer could be grown, or would relax its strain, separate or take another structure, is untested.", "definitions": "The barrier for electrons is the second layer's conduction edge less the first's, and that for holes is the first's valence edge less the second's. Of the four methods, the last is the result, and the only one that the check against measurements speaks of. The substrate only sets the lattice in the plane. Strain is positive under tension, against a lattice that in an alloy is interpolated linearly between calculated ones.", "barriers_from_the_first_layer_into_the_second_eV": {"r²SCAN": {"electrons": 0.251, "holes": -0.02}, "HSE06": {"electrons": 0.24, "holes": 0.0}, "dielectric-dependent hybrid": {"electrons": 0.277, "holes": 0.063}, "that hybrid with spin–orbit coupling": {"electrons": 0.277, "holes": 0.063}}, "calculated_alignment": "between straddling and staggered, as one barrier is under 0.1 eV", "layers": [{"material": "β-Al₀.₇₅Ga₁.₂₅O₃", "is_an_ordered_model_of_an_alloy": true, "strains_along_the_cell_vectors_in_the_plane_percent": [0.0, 0.0], "principal_strains_in_the_plane_percent": [-0.0, 0.0], "strain_along_the_growth_percent": -0.12, "mean_bonds_A": {"Al–O": 1.936, "Ga–O": 1.987, "Ga–O in tetrahedra": 1.843}, "electronic_permittivity_r2scan": 3.45, "share_of_exact_exchange": 0.29, "orbitals_of_the_edges_r2scan": {"valence": {"O 2p": 0.98, "Ga 4p": 0.008}, "conduction": {"O 2s": 0.309, "O 2p": 0.052, "Al 3s": 0.131, "Ga 4s": 0.496, "Ga 4p": 0.011}}, "gap_eV": {"r²SCAN": 3.657, "HSE06": 4.79, "dielectric-dependent hybrid": 5.936, "that hybrid with spin–orbit coupling": 5.937}, "structure_before_relaxing_A": {"symbols": ["O", "O", "O", "O", "O", "O", "O", "O", "O", "O", "O", "O", "Al", "Al", "Al", "Ga", "Ga", "Ga", "Ga", "Ga"], "cell": [[12.086, 0.0, 0.0], [0.0, 2.991, 0.0], [-1.378429, 0.0, 5.569971]], "positions": [[1.842563, 0.0, 0.612697], [7.885563, 1.4955, 0.612697], [5.6404, 0.0, 1.431483], [11.6834, 1.4955, 1.431483], [9.392749, 0.0, 2.434077], [3.349749, 1.4955, 2.434077], [1.314823, 0.0, 3.135894], [7.357823, 1.4955, 3.135894], [5.067172, 0.0, 4.138489], [-0.975828, 1.4955, 4.138489], [8.865009, 0.0, 4.957274], [2.822009, 1.4955, 4.957274], [7.543933, 0.0, 1.748971], [1.500933, 1.4955, 1.748971], [3.163638, 0.0, 3.821], [9.206638, 1.4955, 3.821], [10.715682, 0.0, 1.141844], [4.672682, 1.4955, 1.141844], [-0.008111, 0.0, 4.428127], [6.034889, 1.4955, 4.428127]]}, "structure_after_relaxing_A": {"symbols": ["O", "O", "O", "O", "O", "O", "O", "O", "O", "O", "O", "O", "Al", "Al", "Al", "Ga", "Ga", "Ga", "Ga", "Ga"], "cell": [[12.086, 0.0, 0.0], [0.0, 2.991, 0.0], [-1.407807, 0.0, 5.5634]], "positions": [[1.835889, -0.0, 0.670861], [7.821627, 1.4955, 0.634397], [5.668664, 0.0, 1.426288], [11.758487, 1.4955, 1.457143], [9.334858, -0.0, 2.393443], [3.313077, 1.4955, 2.437972], [1.347938, 0.0, 3.127194], [7.315649, 1.4955, 3.090827], [4.972767, -0.0, 4.112704], [-0.989107, 1.4955, 4.137924], [8.827507, -0.0, 4.968665], [2.811166, 1.4955, 4.903993], [7.50264, 0.0, 1.741779], [1.508095, 1.4955, 1.780607], [3.153061, 0.0, 3.79119], [9.191885, 1.4955, 3.804368], [10.735992, 0.0, 1.164483], [4.650844, 1.4955, 1.124134], [0.026478, 0.0, 4.449962], [5.99441, 1.4955, 4.41607]]}}, {"material": "β-AlGaO₃", "is_an_ordered_model_of_an_alloy": true, "strains_along_the_cell_vectors_in_the_plane_percent": [0.46, 0.57], "principal_strains_in_the_plane_percent": [0.46, 0.57], "strain_along_the_growth_percent": -0.46, "mean_bonds_A": {"Al–O": 1.936, "Ga–O in tetrahedra": 1.845}, "electronic_permittivity_r2scan": 3.35, "share_of_exact_exchange": 0.299, "orbitals_of_the_edges_r2scan": {"valence": {"O 2p": 0.981, "Ga 4p": 0.008}, "conduction": {"O 2s": 0.309, "O 2p": 0.057, "Al 3s": 0.2, "Ga 4s": 0.427, "Ga 4p": 0.006}}, "gap_eV": {"r²SCAN": 3.889, "HSE06": 5.031, "dielectric-dependent hybrid": 6.276, "that hybrid with spin–orbit coupling": 6.276}, "structure_before_relaxing_A": {"symbols": ["O", "O", "O", "O", "O", "O", "O", "O", "O", "O", "O", "O", "Al", "Al", "Al", "Al", "Ga", "Ga", "Ga", "Ga"], "cell": [[12.086, 0.0, 0.0], [0.0, 2.991, 0.0], [-1.371243, 0.0, 5.528932]], "positions": [[1.843353, 0.0, 0.608183], [7.886353, 1.4955, 0.608183], [5.642247, 0.0, 1.420936], [11.685247, 1.4955, 1.420936], [9.395889, 0.0, 2.416144], [3.352889, 1.4955, 2.416144], [1.318868, 0.0, 3.112789], [7.361868, 1.4955, 3.112789], [5.072511, 0.0, 4.107997], [-0.970489, 1.4955, 4.107997], [8.871404, 0.0, 4.92075], [2.828404, 1.4955, 4.92075], [7.54619, 0.0, 1.736085], [1.50319, 1.4955, 1.736085], [3.168568, 0.0, 3.792848], [9.211568, 1.4955, 3.792848], [10.717155, 0.0, 1.133431], [4.674155, 1.4955, 1.133431], [-0.002398, 0.0, 4.395501], [6.040602, 1.4955, 4.395501]]}, "structure_after_relaxing_A": {"symbols": ["O", "O", "O", "O", "O", "O", "O", "O", "O", "O", "O", "O", "Al", "Al", "Al", "Al", "Ga", "Ga", "Ga", "Ga"], "cell": [[12.086, 0.0, 0.0], [0.0, 2.991, 0.0], [-1.420311, 0.0, 5.520231]], "positions": [[1.80554, -0.0, 0.643355], [7.84854, 1.4955, 0.643355], [5.692156, -0.0, 1.438865], [11.735156, 1.4955, 1.438865], [9.341195, 0.0, 2.414107], [3.298195, 1.4955, 2.414107], [1.324493, -0.0, 3.106124], [7.367493, 1.4955, 3.106124], [4.973532, 0.0, 4.081366], [-1.069468, 1.4955, 4.081366], [8.860149, -0.0, 4.876876], [2.817149, 1.4955, 4.876876], [7.528324, -0.0, 1.751416], [1.485324, 1.4955, 1.751416], [3.137364, -0.0, 3.768815], [9.180364, 1.4955, 3.768815], [10.710495, -0.0, 1.135362], [4.667495, 1.4955, 1.135362], [-0.044806, -0.0, 4.384868], [5.998194, 1.4955, 4.384868]]}}], "superlattice": {"thicknesses_A": {"β-Al₀.₇₅Ga₁.₂₅O₃": 13.9, "β-AlGaO₃": 13.8}, "atoms_held": [1, 4, 7, 10, 13, 16, 19, 21, 23, 25, 26, 28, 31, 34, 37, 39, 41, 44, 46, 48, 51, 53, 54, 56, 58, 60, 63, 66, 69, 72, 75, 78, 80, 82, 85, 88, 91, 93, 95, 98], "structure_before_relaxing_A": {"symbols": ["O", "O", "O", "O", "O", "O", "O", "O", "O", "O", "O", "O", "O", "O", "O", "O", "O", "O", "O", "O", "O", "O", "O", "O", "O", "O", "O", "O", "O", "O", "Al", "Al", "Al", "Al", "Al", "Al", "Al", "Al", "Ga", "Ga", "Ga", "Ga", "Ga", "Ga", "Ga", "Ga", "Ga", "Ga", "Ga", "Ga", "O", "O", "O", "O", "O", "O", "O", "O", "O", "O", "O", "O", "O", "O", "O", "O", "O", "O", "O", "O", "O", "O", "O", "O", "O", "O", "O", "O", "O", "O", "Al", "Al", "Al", "Al", "Al", "Al", "Al", "Al", "Al", "Al", "Ga", "Ga", "Ga", "Ga", "Ga", "Ga", "Ga", "Ga", "Ga", "Ga"], "cell": [[12.086, 0.0, 0.0], [0.0, 2.991, 0.0], [5.015705, 0.0, 27.709078]], "positions": [[1.835889, 0.0, 0.670861], [12.514082, 0.0, 6.234261], [11.106275, 0.0, 11.797661], [7.821627, 1.4955, 0.634397], [6.41382, 1.4955, 6.197797], [5.006013, 1.4955, 11.761197], [5.668664, 0.0, 1.426288], [4.260857, 0.0, 6.989688], [2.85305, 0.0, 12.553088], [11.758487, 1.4955, 1.457143], [10.35068, 1.4955, 7.020543], [8.942873, 1.4955, 12.583943], [9.334858, 0.0, 2.393443], [7.927051, 0.0, 7.956843], [6.519244, 0.0, 13.520243], [3.313077, 1.4955, 2.437972], [1.90527, 1.4955, 8.001372], [12.583463, 1.4955, 13.564772], [1.347938, 0.0, 3.127194], [12.026131, 0.0, 8.690594], [7.315649, 1.4955, 3.090827], [5.907842, 1.4955, 8.654227], [4.972767, 0.0, 4.112704], [3.56496, 0.0, 9.676104], [11.096893, 1.4955, 4.137924], [9.689086, 1.4955, 9.701324], [8.827507, 0.0, 4.968665], [7.4197, 0.0, 10.532065], [2.811166, 1.4955, 4.903993], [13.489359, 1.4955, 10.467393], [7.50264, 0.0, 1.741779], [6.094833, 0.0, 7.305179], [4.687026, 0.0, 12.868579], [1.508095, 1.4955, 1.780607], [12.186288, 1.4955, 7.344007], [10.778481, 1.4955, 12.907407], [3.153061, 0.0, 3.79119], [1.745254, 0.0, 9.35459], [9.191885, 1.4955, 3.804368], [7.784078, 1.4955, 9.367768], [10.735992, 0.0, 1.164483], [9.328185, 0.0, 6.727883], [7.920378, 0.0, 12.291283], [4.650844, 1.4955, 1.124134], [3.243037, 1.4955, 6.687534], [13.92123, 1.4955, 12.250934], [12.112478, 0.0, 4.449962], [10.704671, 0.0, 10.013362], [5.99441, 1.4955, 4.41607], [4.586603, 1.4955, 9.97947], [9.661867, 0.0, 17.311971], [8.241556, 0.0, 22.832202], [3.618867, 1.4955, 17.311971], [14.284556, 1.4955, 22.832202], [13.548483, 0.0, 18.107481], [12.128172, 0.0, 23.627712], [7.505483, 1.4955, 18.107481], [6.085172, 1.4955, 23.627712], [5.111522, 0.0, 19.082723], [15.777211, 0.0, 24.602954], [11.154522, 1.4955, 19.082723], [9.734211, 1.4955, 24.602954], [10.601131, 0.0, 14.254509], [9.18082, 0.0, 19.77474], [7.760509, 0.0, 25.294971], [4.558131, 1.4955, 14.254509], [15.22382, 1.4955, 19.77474], [13.803509, 1.4955, 25.294971], [14.25017, 0.0, 15.229751], [12.829859, 0.0, 20.749982], [11.409548, 0.0, 26.270213], [8.20717, 1.4955, 15.229751], [6.786859, 1.4955, 20.749982], [5.366548, 1.4955, 26.270213], [6.050787, 0.0, 16.025261], [4.630476, 0.0, 21.545492], [15.296165, 0.0, 27.065723], [12.093787, 1.4955, 16.025261], [10.673476, 1.4955, 21.545492], [9.253165, 1.4955, 27.065723], [15.384651, 0.0, 18.420032], [13.96434, 0.0, 23.940263], [9.341651, 1.4955, 18.420032], [7.92134, 1.4955, 23.940263], [12.414002, 0.0, 14.9172], [10.993691, 0.0, 20.437431], [9.57338, 0.0, 25.957662], [6.371002, 1.4955, 14.9172], [4.950691, 1.4955, 20.437431], [15.61638, 1.4955, 25.957662], [6.480822, 0.0, 17.803978], [5.060511, 0.0, 23.324209], [12.523822, 1.4955, 17.803978], [11.103511, 1.4955, 23.324209], [9.231832, 0.0, 15.533253], [7.811521, 0.0, 21.053484], [6.39121, 0.0, 26.573715], [3.188832, 1.4955, 15.533253], [13.854521, 1.4955, 21.053484], [12.43421, 1.4955, 26.573715]]}, "structure_after_relaxing_A": {"symbols": ["O", "O", "O", "O", "O", "O", "O", "O", "O", "O", "O", "O", "O", "O", "O", "O", "O", "O", "O", "O", "O", "O", "O", "O", "O", "O", "O", "O", "O", "O", "Al", "Al", "Al", "Al", "Al", "Al", "Al", "Al", "Ga", "Ga", "Ga", "Ga", "Ga", "Ga", "Ga", "Ga", "Ga", "Ga", "Ga", "Ga", "O", "O", "O", "O", "O", "O", "O", "O", "O", "O", "O", "O", "O", "O", "O", "O", "O", "O", "O", "O", "O", "O", "O", "O", "O", "O", "O", "O", "O", "O", "Al", "Al", "Al", "Al", "Al", "Al", "Al", "Al", "Al", "Al", "Ga", "Ga", "Ga", "Ga", "Ga", "Ga", "Ga", "Ga", "Ga", "Ga"], "cell": [[12.086, 0.0, 0.0], [0.0, 2.991, 0.0], [5.015705, 0.0, 27.709078]], "positions": [[1.809396, -0.0, 0.659288], [12.514082, 0.0, 6.234261], [11.100354, -0.0, 11.796334], [7.837103, 1.4955, 0.643028], [6.41382, 1.4955, 6.197797], [5.016233, 1.4955, 11.766264], [5.677599, -0.0, 1.434179], [4.260857, 0.0, 6.989688], [2.86747, -0.0, 12.564503], [11.742556, 1.4955, 1.459139], [10.35068, 1.4955, 7.020543], [8.934373, 1.4955, 12.57626], [9.338714, 0.0, 2.390539], [7.927051, 0.0, 7.956843], [6.522973, -0.0, 13.553654], [3.305843, 1.4955, 2.433457], [1.90527, 1.4955, 8.001372], [12.57815, 1.4955, 13.559214], [1.343872, 0.0, 3.12471], [12.026131, 0.0, 8.690594], [7.319469, 1.4955, 3.095467], [5.907842, 1.4955, 8.654227], [4.97111, 0.0, 4.111009], [3.56496, 0.0, 9.676104], [11.096826, 1.4955, 4.14563], [9.689086, 1.4955, 9.701324], [8.827507, 0.0, 4.968665], [7.41452, -0.0, 10.533686], [2.811166, 1.4955, 4.903993], [13.495228, 1.4955, 10.472331], [7.509733, -0.0, 1.750353], [6.094833, 0.0, 7.305179], [4.706846, 0.0, 12.876588], [1.493492, 1.4955, 1.772136], [12.186288, 1.4955, 7.344007], [10.769571, 1.4955, 12.901782], [3.148039, 0.0, 3.787631], [1.745254, 0.0, 9.35459], [9.197748, 1.4955, 3.802899], [7.784078, 1.4955, 9.367768], [10.725654, 0.0, 1.136649], [9.328185, 0.0, 6.727883], [7.905131, -0.0, 12.296885], [4.65759, 1.4955, 1.137019], [3.243037, 1.4955, 6.687534], [13.929806, 1.4955, 12.255663], [12.112478, 0.0, 4.449962], [10.703188, 0.0, 10.011664], [5.99441, 1.4955, 4.41607], [4.588534, 1.4955, 9.981578], [9.65894, 0.0, 17.309221], [8.241556, 0.0, 22.832202], [3.619328, 1.4955, 17.309161], [14.284556, 1.4955, 22.832202], [13.548483, 0.0, 18.107481], [12.12897, 0.0, 23.627349], [7.505483, 1.4955, 18.107481], [6.084865, 1.4955, 23.627284], [5.111522, 0.0, 19.082723], [15.780379, -0.0, 24.604679], [11.154522, 1.4955, 19.082723], [9.733212, 1.4955, 24.602256], [10.600539, 0.0, 14.253111], [9.18082, 0.0, 19.77474], [7.759086, -0.0, 25.295707], [4.551979, 1.4955, 14.240184], [15.22382, 1.4955, 19.77474], [13.806002, 1.4955, 25.298215], [14.253162, 0.0, 15.224725], [12.829859, 0.0, 20.749982], [11.406351, 0.0, 26.267293], [8.202961, 1.4955, 15.218741], [6.786859, 1.4955, 20.749982], [5.374479, 1.4955, 26.279185], [6.04793, 0.0, 16.021227], [4.630476, 0.0, 21.545492], [15.308251, 0.0, 27.068266], [12.097274, 1.4955, 16.022504], [10.673476, 1.4955, 21.545492], [9.244986, 1.4955, 27.065124], [15.384651, 0.0, 18.420032], [13.965487, -0.0, 23.943013], [9.341651, 1.4955, 18.420032], [7.92048, 1.4955, 23.941373], [12.419426, 0.0, 14.914229], [10.993691, 0.0, 20.437431], [9.571259, -0.0, 25.958436], [6.361358, 1.4955, 14.911055], [4.950691, 1.4955, 20.437431], [15.622648, 1.4955, 25.960542], [6.479287, 0.0, 17.802666], [5.060511, 0.0, 23.324209], [12.523976, 1.4955, 17.803141], [11.103511, 1.4955, 23.324209], [9.228891, 0.0, 15.531128], [7.811521, 0.0, 21.053484], [6.3996, -0.0, 26.585999], [3.190273, 1.4955, 15.528686], [13.854521, 1.4955, 21.053484], [12.430934, 1.4955, 26.57329]]}}, "run_times": ["r²SCAN relaxation of a strained layer in the DFT code, 2 runs (20 atoms): 24 to 31 s each on 16 vCPUs (AMD EPYC).", "r²SCAN bands and permittivity of a strained layer in the DFT code, 2 runs (20 atoms): 61 to 77 s each on 16 vCPUs (AMD EPYC).", "r²SCAN, HSE06, dielectric-dependent hybrid and spin–orbit levels of a strained layer in the DFT code, 2 runs (20 atoms): 66 to 105 s each on 16 vCPUs (AMD EPYC, Intel Xeon).", "r²SCAN relaxation of the superlattice (100 atoms): 62 s on 16 vCPUs (AMD EPYC)."]}